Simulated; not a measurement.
{"formula": "Pd8Al2Sb", "space_group": "Imm2", "property": "Mössbauer parameters", "of": {"nucleus": "121Sb"}, "method": {"name": "r²SCAN", "program": "dft", "known_error": "In our tests its isomer shifts missed 16 measured ones by 0.5 mm/s on average, and its quadrupole couplings missed 83 measured ones of various elements, three of them Sb's, by 10% in the median."}, "notes": ["The parameters are for atoms at rest. Velocities are for the γ ray of 37.13 keV. The coupling is eQVzz, for the ground level's tabulated quadrupole moment Q of −543 mb (Stone, IAEA, INDC(NDS)-0833, 2021).", "The isomer shift is against InSb, from the density at the nucleus by a straight line that is fitted to the measured shifts of 16 sites. In our tests that line put InSb itself at +0.47 mm/s, and not at zero. How well it ranks similar crystals hasn't been tested.", "Spin–orbit coupling is left out, which can move the gradients at and beside Sb. In our tests it moved some heavy elements' by next to nothing, and Bi's in Bi₂Se₃ by over half."], "caution": "Some of these results are doubtful; see the notes after them.", "values": {"sites": {"Sb": {"isomer_shift_mm_per_s": 1.82, "quadrupole_coupling_mm_per_s": 0.18}}}, "structure": {"cell": {"a": 4.279, "b": 12.867, "c": 6.214}, "sites": [["Pd", "2a", 0, 0, 0], ["Pd", "2b", 0, 0.5, 0.2155], ["Pd", "4d", 0, 0.1584, 0.6772], ["Pd", "4d", 0, 0.2084, 0.128], ["Pd", "4d", 0, 0.3774, 0.8379], ["Al", "4d", 0, 0.3378, 0.4334], ["Sb", "2a", 0, 0, 0.4165]], "relaxed_in": "r²SCAN", "starting_structure": "a calculated one from the Alexandria database"}, "ground_state": {"method": "r²SCAN", "program": "dft", "energy_above_hull_meV_per_atom": 68, "magnetic_order": "none"}, "notes_on_the_results": {"notes": ["At Sb, a coarser mesh of k-points changes the quadrupole coupling by 0.13 mm/s.", "So its gradient, in 10²¹ V/m², isn't given as a value: Vzz = −0.42 along a and η = 0.25.", "By Löwdin's projections, Sb's valence shell holds 1.52 s and 3.21 p electrons, of which the p orbital along the axis of Vzz holds 1.09 electrons, and the two across it 1.06 each on average. These counts move charge from anions to cations, so they compare only between sites with like neighbours, and to about 0.03 electron. In our tests an imbalance of under 0.2 electron followed the gradient poorly. In a few test crystals an s electron was worth about −19 mm/s of shift, and a p electron +1.", "The remaining notes are on the crystal's structure and ground state.", "Another structure of this formula, one from Alexandria in space group C2/m, lies 41 meV per atom below the crystal."]}, "run_times": {"this_property": ["r²SCAN single point with electric field gradients (11 atoms, 1,080 k-points): 18 s on 16 vCPUs (AMD EPYC).", "r²SCAN single point with electric field gradients (11 atoms, 540 k-points): 76 s on 4 vCPUs (Intel Xeon).", "r²SCAN single point (11 atoms, 540 k-points): 2.0 min on 4 vCPUs (Intel Xeon).", "Together these used 18 vCPU-minutes."]}}